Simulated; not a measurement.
{"formula": "SrGdCuTeS2", "space_group": "Cmcm", "property": "refractive index and optical absorption", "method": {"name": "r²SCAN+rVV10 by independent particles, moved to HSE06's gap, without excitons, local fields, phonons or spin–orbit coupling", "program": "dft", "known_error": "We have no test on magnets, and in our tests on 54 other crystals with direct gaps over 1.2 eV, it missed the refractive index measured below the gap by 3% on average."}, "notes": ["In a magnet one shift for all transitions is crude, and those within an ion's own shell, which colour many such crystals, are missing. If p, d or f levels of Te form a band edge, spin–orbit coupling mixes them, which can brighten a weak or forbidden transition, though not one that parity forbids, and can shrink the spread between polarisations. r²SCAN+rVV10 misplaces the f levels of Gd, so the transitions from or to them are unreliable.", "Spin–orbit coupling, which is left out, narrows the band gap by an estimated 0.05 eV, and may move the onsets by as much.", "The onsets share the error of HSE06's gap. In our tests on 80 compounds of Cu or Ag, HSE06 missed the measured gap by 0.35 eV on average, and was usually too narrow.", "The remaining notes are on the crystal's structure and ground state.", "Without spin–orbit coupling, a narrow gap in r²SCAN+rVV10 of a compound of Sb, Te, Hg or Tl can be too wide as well as too narrow.", "r²SCAN+rVV10 can choose the wrong magnetic order, or give one to a crystal that really has none."], "caution": "Some of these results are doubtful; see the notes after them.", "structure": {"cell": {"a": 4.037, "b": 13.887, "c": 11.028}, "sites": [["Sr", "4c", 0, 0.214, 0.25], ["Gd", "4a", 0, 0, 0], ["Cu", "4c", 0, 0.5207, 0.25], ["Te", "4c", 0, 0.9009, 0.25], ["S", "8f", 0, 0.379, 0.582]], "relaxed_in": "r²SCAN+rVV10", "starting_structure": "a calculated one from the Open Quantum Materials Database"}, "values": {"refractive_index_at_long_wavelengths": 2.54, "electronic_permittivity": 6.47, "refractive_index_at_589_nm": 2.79, "refractive_index_at_589_nm_by_polarisation": {"along a": 2.8, "along b": 2.69, "along c": 2.88}, "birefringence_at_long_wavelengths": 0.114, "birefringence_at_589_nm": 0.188, "abbe_number": null, "onset_of_direct_absorption_at_1_per_μm_eV": 2.45, "onset_above_band_gap_eV": 0.94, "onset_of_direct_absorption_at_10_per_μm_eV": 3.09, "direct_absorption_at_589_nm_per_μm": 0.51, "efficiency_of_an_ideal_solar_cell_0.5_μm_thick_by_direct_absorption_percent": 12.8}, "ground_state": {"method": "r²SCAN+rVV10", "program": "dft", "energy_above_hull_meV_per_atom": 59, "magnetic_order": "antiferromagnetic"}, "notes_on_the_results": {"notes": ["Every transition is moved up by 0.46 eV, which makes the least direct gap 1.53 eV, as in HSE06. That is also its band gap, to within 0.02 eV.", "The transition across r²SCAN+rVV10's least direct gap is weak: its Kane energy 2|p|²/m is 0.05 eV, as a mean over polarisations (0.15 along a, 0.00 along b and 0.00 along c). The first transition at that point whose mean Kane energy is 1 eV or more lies 1.82 eV higher.", "Direct absorption that is under 1 per μm, but can still matter in a thick piece, begins at the least direct gap of 1.53 eV.", "Some polarisation reaches 1 per μm at 2.02 eV, and at 2.50 eV all of them do, a spread of 0.48 eV. By axis, it is first reached at 2.02 eV along a, 2.44 eV along b and 2.50 eV along c. In between, the strongest absorption falls back to 1.1 per μm, at 2.36 eV.", "Up to 9 eV, the mean ε₂, smoothed by 0.1 eV, has peaks of 9.4 at 4.1 eV and 7.3 at 7.1 eV.", "Light of 589 nm lies above the direct gap, so the index there is the real part of a complex one, which we haven't tested and which can change fast with the wavelength. The mean index rises by 0.2883 from 656 to 486 nm, for an Abbe number of 6.2, which doesn't count, since the crystal absorbs at or near those wavelengths.", "Sunlight (AM1.5G) offers 28.6 mA/cm² above the band gap of 1.51 eV, of which a film 500 nm thick on a mirror, with no reflection at its front, absorbs 11.7. With only the radiative loss of a perfect absorber with that gap, a film's efficiency would be 12.8%."]}, "run_times": {"this_property": ["HSE06 single point with band energies (24 atoms, 12 k-points, bands at 3 k-points, spin-polarised): 62 s on 32 vCPUs (Intel Xeon).", "PBEsol+U single point (24 atoms, 4 k-points, spin-polarised): 28 s on 4 vCPUs (Intel Xeon).", "HSE06 single point (24 atoms, 12 k-points, spin-polarised): 63 s on 32 vCPUs (Intel Xeon).", "r²SCAN+rVV10 single point with independent-particle optics (24 atoms, 72 k-points, 330 bands, k·p interpolation between the k-points, spin-polarised): 6.7 min on 16 vCPUs (Intel Xeon).", "r²SCAN+rVV10 single point with independent-particle optics (24 atoms, 72 k-points, 1 k-point for the optics, 104 empty bands, spin-polarised): 2.2 min on 16 vCPUs (Intel Xeon).", "Together these used 3.5 vCPU-hours."]}}